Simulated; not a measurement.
{"formula": "Sb2S3", "space_group": "Pnma", "property": "a calculation that gave no result", "of": {"calculation": "a search for hops in a learned potential", "settings": {"ion": "Sb", "by": "vacancy"}}, "method": {"name": "a search for hops in a learned potential, for the crystal as relaxed in r²SCAN+rVV10", "program": "UPET 0.3.1, and our DFT code"}, "notes": ["The remaining notes are on the crystal's structure and ground state.", "The gap in r²SCAN+rVV10 is typically 20 to 30% too narrow, by our tests."], "caution": "The crystal's structure or ground state is in some doubt; see the notes after the results.", "structure": {"cell": {"a": 11.479, "b": 3.842, "c": 11.215}, "sites": [["Sb", "4c", 0.0289, 0.25, 0.1732], ["Sb", "4c", 0.3526, 0.25, 0.965], ["S", "4c", 0.0496, 0.25, 0.6223], ["S", "4c", 0.2045, 0.25, 0.3091], ["S", "4c", 0.376, 0.25, 0.5608]], "relaxed_in": "r²SCAN+rVV10", "starting_structure": "a calculated one from the Materials Project"}, "ground_state": {"method": "r²SCAN+rVV10", "program": "our DFT code", "energy_above_hull_meV_per_atom": 0, "magnetic_order": "none"}, "notes_on_the_results": {"notes": ["No barrier is given for Sb by vacancies, since the search in the learned potential failed to reach the saddle of a hop that may decide the barrier, and a second search, in PET-OMat, gave no sound path either. So DFT had no sound path to calculate. The search ran in the learned potential PET-MAD, in a supercell of 60 atoms that repeats every 11.2 Å, with the crystal's lattice held. The vacancy and its saddles were then relaxed again in a cell of 240 atoms (19.8 Å), whose energies are given. The potential has no notion of charge. The vacancy is lowest at Sb1. It is 0.17 eV higher at Sb2. Energies are counted from the vacancy's lowest form. The vacancy's lowest hops are one from Sb2 to Sb2, of 3.97 Å, with its saddle at 1.22 eV (0.98 in the smaller cell); one from Sb2 to Sb2, of 3.84 Å along b, at 1.31 eV; one from Sb1 to Sb2, of 4.39 Å in the ac plane, at 1.55 eV; one from Sb1 to Sb2, of 5.03 Å, at 1.73 eV; one from Sb1 to Sb2, of 4.03 Å, at 1.75 eV (1.11 in the smaller cell). Of 11 candidate hops, 5 were followed to a saddle. As the potential relaxes them, without DFT, the hops that it followed to a saddle cross the crystal along b at 1.22 eV, which is at best an upper limit. That figure doesn't count as a value. Halfway along, and roughly relaxed by the potential in the smaller cell, one hop whose saddle wasn't reached lies at 1.20 eV. The search broke down there, so that is no result. Its band had its highest image at 1.37 eV when given up, which is no result either. The search was then repeated with PET-OMat as the potential. As the potential relaxes them, without DFT, the hops that it followed to a saddle cross the crystal along b at 1.19 eV, which is at best an upper limit. That figure doesn't count as a value. Halfway along, and roughly relaxed by the potential in the smaller cell, one hop whose saddle wasn't reached lies at 0.63 eV. The search broke down there, so that is no result. Its band had its highest image at 4.75 eV when given up, which is no result either. Every barrier, place, length and energy here, but the perfect crystal's, comes from structures that the learned potential relaxed and DFT didn't. Fixed settings of the search for hops, unless a run says otherwise: BFGS relaxes the defect's forms to 0.015 eV/Å or for 150 steps, whichever comes first. A band starts with 5 to 9 images between its ends, and has springs of 1 eV/Å² and the improved tangent. FIRE moves it to 0.3 eV/Å or for 25 steps, and then, with its top image climbing and looser limits for the others, to 0.04 eV/Å or for 80 steps. A band that passes a resting place is split there. A top image that hasn't settled is then moved on its own, by BFGS. A hop is given up if its ends relax to other places, if over 0.12 eV/Å is left on its top image, or if an atom jumps over 2.2 Å between images. In a larger cell BFGS relaxes each form and saddle to 0.01 eV/Å or for 110 steps, with a saddle kept from moving along its band. Any band still running 120 minutes into the search is stopped, and so is any relaxation at 180 minutes. Within one search, any second potential only recalculates the energies, with no atom moved, and its figures aren't given here.", "The remaining notes are on the crystal's structure and ground state.", "The crystal's relaxation began in space group Pmn2_1 with 20 atoms in the primitive cell, and ended within 0.03 Å of the higher symmetry of space group Pnma.", "Only estimates put some other structures of this formula higher, so one may still be lower. They rest partly on a stored DFT result in ABINIT's r²SCAN, shifted by a fit to the scale of our DFT code's r²SCAN+rVV10, and partly on a structure that a learned potential relaxed, and DFT didn't."]}, "run_times": {"this_calculation": ["The learned potential PET-MAD, relaxations and nudged elastic bands for a vacancy's hops (59 atoms, at least 5 paths, minima and saddles relaxed again with 239 atoms): 20 min on 16 vCPUs (AMD EPYC).", "The learned potential PET-OMat, relaxations and nudged elastic bands for a vacancy's hops (59 atoms, at least 5 paths, minima and saddles relaxed again with 239 atoms): 17 min on 16 vCPUs (AMD EPYC).", "Together these used 9.8 vCPU-hours."]}}